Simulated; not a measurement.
{"formula": "La5CuBi3", "space_group": "P6_3/mcm", "property": "electric field gradients and quadrupole couplings", "method": {"name": "r²SCAN+rVV10", "program": "dft", "known_error": "In our tests on 74 crystals, none a known magnet or with a U, 83 quadrupole couplings lay typically 10% from the measured ones, but small ones can be far off, and in four salts with nearly degenerate d orbitals Fe's Mössbauer splittings were mostly 1.6 to 3 times too large."}, "notes": ["The gradients are for atoms at rest. Vzz is the tensor's principal value of largest size. A coupling is the size of eQVzz/h, for the isotope's tabulated quadrupole moment Q (Stone, IAEA, INDC(NDS)-0833, 2021, and for Bi arXiv:2503.19488). A site's number counts its element's sites in the structure's order. The gradients are calculated with harder PAW data than usual, which can change the gradients at elements other than Bi by about a tenth.", "Spin–orbit coupling is left out, which can move the gradients at and beside Bi. In our tests it moved some heavy elements' by next to nothing, and Bi's in Bi₂Se₃ by over half.", "The gradients are those of the magnetic state, whose order, uneven filling of the orbitals or slight distortion can give a site a gradient or an asymmetry that the structure's symmetry forbids. Where it makes a site's atoms differ, the largest is given. An NQR line leaves out the hyperfine field of that order, which would split it."], "caution": "Some of these results are doubtful; see the notes after them.", "structure": {"cell": {"a": 9.789, "c": 6.744}, "sites": [["La", "4d", "1/3", "2/3", 0], ["La", "6g", 0.2552, 0, 0.25], ["Cu", "2b", 0, 0, 0], ["Bi", "6g", 0.6157, 0, 0.25]], "relaxed_in": "r²SCAN+rVV10", "starting_structure": "a calculated one from the Materials Project"}, "values": {"sites": {"La1": {"Vzz_1e21_V_per_m2": 12.1, "asymmetry": 0.0, "isotope": "139La", "quadrupole_coupling_size_MHz": 60.1, "highest_NQR_line_MHz": 12.9}, "La2": {"Vzz_1e21_V_per_m2": 2.58, "asymmetry": 0.1, "isotope": "139La", "quadrupole_coupling_size_MHz": 12.8, "highest_NQR_line_MHz": 2.75}, "Cu": {"Vzz_1e21_V_per_m2": -1.13, "asymmetry": 0.0, "isotope": "63Cu", "quadrupole_coupling_size_MHz": 6.01, "highest_NQR_line_MHz": 3.0}, "Bi": {"Vzz_1e21_V_per_m2": 10.1, "asymmetry": 0.96, "Vzz_axis": "along c", "isotope": "209Bi", "quadrupole_coupling_size_MHz": 103, "highest_NQR_line_MHz": 15.8}}}, "ground_state": {"method": "r²SCAN+rVV10", "program": "dft", "energy_above_hull_meV_per_atom": 29, "magnetic_order": "ferromagnetic"}, "notes_on_the_results": {"notes": ["By Löwdin's projections, Bi's p orbital along the axis of Vzz holds 1.23 electrons, and the two across it 1.24 each on average. These counts move charge from anions to cations, so they compare only between sites with like neighbours, and to about 0.03 electron. In our tests an imbalance of under 0.2 electron followed the gradient poorly.", "At La1, La2 and Cu, a coarser mesh of k-points may change the gradient by up to a quarter, or by 0.04 × 10²¹ V/m² where it is small.", "Where the asymmetry is near 1, Vzz's sign and axis say little.", "The remaining notes are on the crystal's structure and ground state.", "DFT often gives a metal weak moments that the real one lacks, so this one's may not be real."]}, "run_times": {"this_property": ["r²SCAN+rVV10 single point with electric field gradients (18 atoms, 490 k-points, spin-polarised, 800 eV cutoff): 27 min on 32 vCPUs (Intel Xeon).", "r²SCAN+rVV10 single point with electric field gradients (18 atoms, 200 k-points, spin-polarised, 800 eV cutoff): 3.8 min on 16 vCPUs (Intel Xeon).", "r²SCAN+rVV10 single point (18 atoms, 200 k-points, spin-polarised): 92 s on 16 vCPUs (AMD EPYC).", "Together these used 16 vCPU-hours."]}}